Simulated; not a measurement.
{"formula": "Rb4NaPu3O8", "space_group": "C2/m", "property": "electric field gradients and quadrupole couplings", "method": {"name": "r²SCAN+U (U = 1 eV on Pu)", "program": "dft", "known_error": "In our tests on 74 crystals, none a known magnet or with a U, 83 quadrupole couplings lay typically 10% from the measured ones, but small ones can be far off, and in four salts with nearly degenerate d orbitals Fe's Mössbauer splittings were mostly 1.6 to 3 times too large."}, "notes": ["The gradients are for atoms at rest. Vzz is the tensor's principal value of largest size. A coupling is the size of eQVzz/h, for the isotope's tabulated quadrupole moment Q (Stone, IAEA, INDC(NDS)-0833, 2021). A site's number counts its element's sites in the structure's order.", "Spin–orbit coupling is left out, which can move the gradients at and beside Pu. In our tests it moved some heavy elements' by next to nothing, and Bi's in Bi₂Se₃ by over half.", "The gradients are those of the magnetic state, whose order, uneven filling of the orbitals or slight distortion can give a site a gradient or an asymmetry that the structure's symmetry forbids. Where it makes a site's atoms differ, the largest is given. An NQR line leaves out the hyperfine field of that order, which would split it.", "The remaining notes are on the crystal's structure and ground state.", "The ground state's two gaps alone don't show whether spin–orbit coupling has inverted the bands.", "With spin–orbit coupling a gap in r²SCAN+U is usually too narrow, unless the bands are inverted, so it needn't be nearer the real one than the gap without.", "r²SCAN+U can choose the wrong magnetic order, or give one to a crystal that really has none.", "With a U, an order of the f orbitals can distort a crystal far more than it really does."], "caution": "Some of these results are doubtful; see the notes after them.", "values": {"sites": {"Rb1": {"Vzz_1e21_V_per_m2": -11.2, "asymmetry": 0.23, "isotope": "87Rb", "quadrupole_coupling_size_MHz": 36.1, "highest_NQR_line_MHz": 18.2}, "Rb2": {"Vzz_1e21_V_per_m2": -15.6, "asymmetry": 0.13, "isotope": "87Rb", "quadrupole_coupling_size_MHz": 50.4, "highest_NQR_line_MHz": 25.3}, "Rb3": {"Vzz_1e21_V_per_m2": -9.24, "asymmetry": 0.09, "isotope": "87Rb", "quadrupole_coupling_size_MHz": 29.8, "highest_NQR_line_MHz": 14.9}, "Na": {"Vzz_1e21_V_per_m2": 1.04, "asymmetry": 0.32, "Vzz_axis": "at 62° to its shortest bond (to O)", "isotope": "23Na", "quadrupole_coupling_size_MHz": 2.62, "highest_NQR_line_MHz": 1.33}, "Pu1": {"Vzz_1e21_V_per_m2": null}, "Pu2": {"Vzz_1e21_V_per_m2": null}, "O1": {"Vzz_1e21_V_per_m2": -2.04, "asymmetry": 0.55, "isotope": "17O", "quadrupole_coupling_size_MHz": 1.26, "highest_NQR_line_MHz": 0.36}, "O2": {"Vzz_1e21_V_per_m2": -0.97, "asymmetry": 0.36, "isotope": "17O", "quadrupole_coupling_size_MHz": 0.603, "highest_NQR_line_MHz": 0.177}, "O3": {"Vzz_1e21_V_per_m2": -1.26, "asymmetry": 0.99, "isotope": "17O", "quadrupole_coupling_size_MHz": 0.778, "highest_NQR_line_MHz": 0.206}}}, "structure": {"cell": {"a": 12.356, "b": 7.142, "c": 7.68, "beta": 122.55}, "sites": [["Rb", "2a", 0, 0, 0], ["Rb", "2b", 0, 0.5, 0], ["Rb", "4e", 0.25, 0.25, 0], ["Na", "2c", 0, 0, 0.5], ["Pu", "2d", 0, 0.5, 0.5], ["Pu", "4f", 0.25, 0.25, 0.5], ["O", "4i", 0.2407, 0, 0.6763], ["O", "4i", 0.2695, 0, 0.3172], ["O", "8j", 0.0379, 0.2667, 0.3228]], "relaxed_in": "r²SCAN+U (U = 1 eV on Pu)", "starting_structure": "a calculated one from the Alexandria database"}, "ground_state": {"method": "r²SCAN+U", "program": "dft", "energy_above_hull_meV_per_atom": 0, "magnetic_order": "ferromagnetic", "kind_of_order_is_decided_in_this_method": false}, "notes_on_the_results": {"notes": ["In 10²¹ V/m², Vzz comes out as +44.7 (asymmetry 0.07) at Pu1 and +52.7 (asymmetry 0.60) at Pu2. That isn't given as a value, since the f shell may be partly filled, and this calculation can't be relied on for which of its orbitals are filled.", "Where the asymmetry is near 1, Vzz's sign and axis say little.", "The remaining notes are on the crystal's structure and ground state.", "The crystal's relaxation began in space group R-3m with 16 atoms in the primitive cell, and didn't keep that symmetry.", "The ground state's moments on plutonium are the spins alone, without the orbital moments that spin–orbit coupling brings. The real moments on plutonium, and their order, may be quite different, or they may vanish.", "The magnetic order is undecided, since the lowest states are too close to rank with confidence.", "The electrons with a U may settle in several states, and this is the lowest that a search found in this cell."]}, "run_times": {"this_property": ["r²SCAN+U single point with electric field gradients (16 atoms, 200 k-points, spin-polarised): 70 s on 16 vCPUs (Intel Xeon)."]}}